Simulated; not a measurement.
{"formula": "C12H8Hg2I4N6", "space_group": "P-1", "property": "relaxed structure and formation energy", "method": {"name": "r²SCAN+rVV10", "program": "dft", "known_error": "On molecular and organic crystals with hydrogen in our tests, none with a Hubbard U, it put 14 formation energies 0.1 eV per atom below their measured enthalpies, and made volumes 5% too small, on average. Its competing phases and elements may have used any of our builds. Put on one zero, their energies agreed within 0.13 meV per atom in nine of ten, but about one magnetic run in fifty ended in another state."}, "notes": ["The values with spin–orbit coupling rest on a further run, with no atom moved. All the others leave it out.", "The hull is built from a list of measured and predicted phases of these elements, in the same method. Most of those were relaxed by a learned potential and then loosely by DFT, which in a few left the potential's cell as it was.", "The formation energy leaves out zero-point energy, which matters with so much hydrogen.", "An organic compound can lie far above the hull and still keep, since its bonds change only over high barriers.", "The groups are judged by their atoms' distances, and leave out bonds to metals.", "A label such as C1 counts that element's sites, in the structure's order.", "Our list of phases has no other structure of this formula, so none was compared.", "Without spin–orbit coupling, a narrow gap in r²SCAN+rVV10 of a compound of Sb, Te, Hg or Tl can be too wide as well as too narrow.", "With spin–orbit coupling a gap in r²SCAN+rVV10 is usually too narrow, so it needn't be nearer the real one than the gap without."], "values": {"formation_energy_eV_per_atom": 0.063, "energy_above_hull_meV_per_atom": 293, "cohesive_energy_eV_per_atom": 4.54, "band_gap_eV": 1.2, "gap_is_direct": false, "least_direct_gap_eV": 1.23, "density_g_per_cm3": 3.88, "volume_Å3_per_atom": 15.31, "magnetic_order": "none", "formation_energy_with_spin_orbit_eV_per_atom": 0.064, "band_gap_with_spin_orbit_eV": 1.07, "least_direct_gap_with_spin_orbit_eV": 1.1, "covalent_groups_of_non_metals_per_formula_unit": {"C12H8N6": 1}, "dimensions_of_bonding": 1, "is_polar": false, "nearest_neighbours_Å": {"C–H": 1.08, "N–N": 1.31, "C–N": 1.33, "Hg–N": 2.49, "Hg–I": 2.71}, "neighbours": {"Hg": "2 N at 2.49 and 2.75 Å and 3 I (1 at 2.71, 1 at 2.73 and 1 at 3.09 Å)", "C1, C3 and C4": "1 H at 1.08 Å and 2 C at 1.39 Å (C–C–C 118 to 119°)", "C2": "1 H at 1.08 Å, 1 N at 1.33 Å and 1 C at 1.39 Å (N–C–C 123°)", "C5": "1 N at 1.34 Å and 2 C at 1.39 and 1.47 Å", "C6": "2 N at 1.34 Å and 1 C at 1.47 Å", "N1": "2 C at 1.33 and 1.34 Å (119° apart) and 1 Hg at 2.49 Å", "N2": "1 N at 1.31 Å, 1 C at 1.34 Å (N–N–C 119°) and 1 Hg at 2.75 Å", "N3": "1 N at 1.31 Å and 1 C at 1.34 Å (N–N–C 117°)", "H1, H2, H3 and H4": "1 C at 1.08 Å", "I1": "1 Hg at 2.71 Å", "I2": "2 Hg at 2.73 and 3.09 Å (87° apart)"}, "shortest_distances_of_other_pairs_Å": {"Hg–C": 3.31}, "lowest_mixture_of_other_formulas": [{"formula": "NH4I", "space_group": "P4/nmm", "share_of_atoms": 0.375, "formation_energy_eV_per_atom": -0.499, "structure_is_from": "the Materials Project"}, {"formula": "C", "share_of_atoms": 0.375}, {"formula": "N2", "space_group": "P4_2/mnm", "share_of_atoms": 0.125, "formation_energy_eV_per_atom": -0.047, "structure_is_from": "the Materials Project"}, {"formula": "HgI", "space_group": "I4/mmm", "share_of_atoms": 0.125, "formation_energy_eV_per_atom": -0.295, "structure_is_from": "the Materials Project"}], "energy_above_that_mixture_meV_per_atom": 293}, "measured": ["Measured at 298 K: a = 7.238 Å, b = 8.205 Å, c = 9.832 Å, α = 86.45°, β = 78.65° and γ = 64.39° (Saghatforoush et al., Journal of Solid State Chemistry, 2016; COD 1561626). The relaxed volume is 5.0% smaller. In the measured cell, the relaxed fractional coordinates put every atom but H within 0.19 Å of its measured place, and every H within 0.29 Å. A measured place of H is often rough, above all where it was found with X-rays, which hardly see H and put it too near the atom that it is bonded to. One Hg atom's 2 nearest I in the measured crystal lie at a mean of 2.65 Å, and in the relaxed one the same atoms lie at a mean of 2.72 Å. Either the calculation or the measurement may be at fault, since published coordinates are often much less sure than the cell.", "Measured: volume 16.13 Å³/atom (298 K, diffraction)."], "structure": {"cell": {"a": 7.11, "b": 7.937, "c": 9.643, "alpha": 84.15, "beta": 77.32, "gamma": 67.41}, "sites": [["Hg", "2i", 0.2485, 0.0742, 0.1573], ["C", "2i", 0.0753, 0.6727, 0.2884], ["C", "2i", 0.1194, 0.5097, 0.2236], ["C", "2i", 0.1475, 0.6668, 0.412], ["C", "2i", 0.2608, 0.4987, 0.467], ["C", "2i", 0.2941, 0.3422, 0.3963], ["C", "2i", 0.4039, 0.1599, 0.4523], ["N", "2i", 0.2248, 0.348, 0.2766], ["N", "2i", 0.3614, 0.0205, 0.4183], ["N", "2i", 0.4595, 0.857, 0.466], ["H", "2i", -0.0133, 0.8006, 0.2411], ["H", "2i", 0.0677, 0.5091, 0.1259], ["H", "2i", 0.1167, 0.7907, 0.466], ["H", "2i", 0.3183, 0.4877, 0.564], ["I", "2i", 0.1678, 0.8016, 0.8265], ["I", "2i", 0.4248, 0.253, 0.8876]], "relaxed_in": "r²SCAN+rVV10", "before_relaxation": {"source": "a measured one from the Crystallography Open Database", "space_group": "P-1", "cell": {"a": 7.238, "b": 8.205, "c": 9.832, "alpha": 86.45, "beta": 78.65, "gamma": 64.39}, "sites": [["Hg", "2i", 0.2422, 0.0772, 0.1522], ["C", "2i", 0.094, 0.663, 0.2867], ["C", "2i", 0.1332, 0.5032, 0.2218], ["C", "2i", 0.161, 0.6546, 0.4084], ["C", "2i", 0.266, 0.4922, 0.4649], ["C", "2i", 0.3017, 0.336, 0.3947], ["C", "2i", 0.4075, 0.1567, 0.4494], ["N", "2i", 0.2309, 0.3411, 0.2753], ["N", "2i", 0.3511, 0.0272, 0.4231], ["N", "2i", 0.4467, 0.8653, 0.4771], ["H", "2i", 0.0236, 0.7739, 0.2481], ["H", "2i", 0.09, 0.5087, 0.138], ["H", "2i", 0.1347, 0.7609, 0.4534], ["H", "2i", 0.3122, 0.486, 0.5478], ["I", "2i", 0.1655, 0.7923, 0.8287], ["I", "2i", 0.4156, 0.2354, 0.8845]]}}, "notes_on_the_results": {"notes": ["DFT reaches this structure both by itself and after a learned potential has taken the relaxation's first steps. No distortion of lower symmetry was looked for, except any that an order of spins or orbitals brings, so the crystal may be unstable against one.", "Its volume ends 5% smaller than in the measured structure from which it began. The calculation leaves out thermal and zero-point expansion.", "Through its 2 N and 3 I, Hg shares an edge with 1 Hg. That count leaves out C.", "The strongest bonds, judged by their lengths, form chains, and the shortest contact between those is H–H at 2.68 Å. Between atoms other than H it is C–N at 3.27 Å.", "The formation energy is relative to solid Hg, graphite, N₂ molecules, H₂ molecules and solid I₂.", "No moments survive from a start with parallel spins.", "The band gap is indirect, from the zone-boundary point k = (0, 0, 0.5) to the zone-boundary point k = (0.5, 0, 0). The least direct gap lies at the zone-boundary point k = (0, 0, 0.5). Here k is in the reciprocal axes of the conventional cell."]}, "run_times": {"relaxation_and_ground_state": ["The learned potential PET-MAD, first guess at the structure, which DFT may not use (32 atoms): 60 s on 4 vCPUs (AMD EPYC).", "r²SCAN+rVV10 single point, 3 runs (32 atoms): from 7 s (18 k-points) to 16 s (24 k-points, spin-polarised) on 16 vCPUs (AMD EPYC), summing to 36 s.", "r²SCAN+rVV10 relaxation, 4 runs (32 atoms): from 12 s (24 k-points, 2 steps) to 45 s (18 k-points, 19 steps) on 16 vCPUs (AMD EPYC), summing to 1.7 min.", "r²SCAN+rVV10 single point with band energies, 2 runs (32 atoms, 24 k-points): 10 s (bands at 37 k-points) and 16 s (bands at 94 k-points) on 16 vCPUs (AMD EPYC).", "r²SCAN+rVV10+SOC single point with band energies, 2 runs (32 atoms, 18 k-points): 23 s (bands at 12 k-points) and 30 s (with a search for the band edges over many further k-points) on 16 vCPUs (AMD EPYC).", "Together these used 62 vCPU-minutes."]}}